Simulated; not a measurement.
{"property": "XPS core-level shifts at a defect", "host": "rutile SnO₂", "formula": "SnO2", "space_group": "P4_2/mnm", "defect": "Hg on a site of Sn", "symbol": "Hg_Sn(-2)", "charge": -2, "series": ["Core-level shifts of the host's atoms around a guest on a site of Sn in rutile SnO₂"], "method": "Every value is calculated by DFT, and not measured, in the plane-wave PAW program VASP 6.6.1. The cell has 120 sites, on a lattice from r²SCAN in our DFT code, with one mean-value k-point, a cutoff of 410 eV and the PAW files Hg, O and Sn_d. The start is the lowest state of this charge in an earlier search of many sites, shapes and spins, in r²SCAN and HSE06. Its relaxation is in the meta-GGA r²SCAN, as a closed shell. That state's bonds, charges and core levels are used to choose at most three atoms, within 5.5 Å of the defect. On that structure, r²SCAN, the screened hybrid HSE06 and the GGA PBEsol give each one's binding energy as the difference of two total energies (ΔSCF), without and with a whole core hole. Its electron leaves the cell, the valence electrons relax, and the atoms and the other core electrons are held. The hole has no spin, and there is no spin–orbit coupling. Such an energy holds a constant of the PAW file, so only its shift is given, from a reference in the same supercell. Our own code aligns each cell with the perfect one by its far atoms' core levels, and takes out the potential of a charged defect's images, as Kumagai and Oba's point charges (Phys. Rev. B 89, 195205) in the crystal's calculated static permittivity. Bader charges are from critic2, with the smooth valence density summed in the whole density's basins, so they can differ from all-electron ones. The warm-ups start from neutral atoms' density, which in a charged cell draws a harmless warning from VASP's mixer (BRMIX).", "definitions": "A positive shift is to a higher binding energy. It's that between two peaks of one sample, with one Fermi level, in the limit of few defects. A defect that moves the Fermi level also moves all the peaks together, which isn't counted. A charged defect's own potential is counted, with no screening by free carriers or by a nearby defect of the other sign. The initial-state part is from the Kohn–Sham core level in the ground state, and the screening part is the rest, which is negative where the electrons screen the hole better than at the reference. The final state is the one that an SCF with a closed shell reached, and there are no satellites, widths or intensities. Few atoms lie beside a dilute defect, so a shift doesn't show that its peak could be seen. A small v is a vacancy.", "lab_check": "This method missed its lab check, whose mark was a mean miss of 25%. On 36 shifts of a host's atom with one or two known bonds changed, r²SCAN's mean miss was 0.63 eV, or 56% of the measured shifts' mean size (59% in HSE06 and 52% in PBEsol). Of the 34 that were measured at 0.3 eV or more, it gave 33 the right sign and 1 almost no shift, but it gave the smaller shift of Si–H in silicon the wrong sign. All are lines of O, C, Si, Ge or As, so no metal's line was checked, and none was measured at a lone defect in a bulk crystal. They are of the same bond at a surface, at an interface or in a film, where its strain, screening and charge differ. Our shift was too large in 13 of the 14 where our defect was charged (mostly O–H), and too small in 15 of the 22 where it was neutral. On 6 shifts between two forms of a guest, mostly in heavily doped or implanted samples, r²SCAN's mean miss was 2.55 eV (89%), with every sign right. Most of that miss is from two shifts in SiO₂ between forms of opposite charge, which it made about 2.5 times too large.", "known_error": "In our tests in r²SCAN, a cell about twice as large moved 35 shifts at 16 charged defects by a mean 0.02 eV (1.5% of their mean size) and at most 0.08, and 12 shifts at 6 neutral ones by a mean 0.04 eV (6%) and at most 0.15, at a deep defect in silicon. A cutoff of 600 eV with harder PAW files for the light elements moved 20 shifts by a mean 0.01 eV (0.7%). Like atoms' core levels in the perfect cells differ by up to 0.04 eV, and mostly by under 0.01, so a shift of under 0.1 eV means little. Searching 47 defects again, with three times the random moves, found a state that was over 0.1 eV lower at 5 of their 154 stable charges (3%), all in oxides.", "notes": ["Hg's own line isn't given, as this defect is the reference for Hg's other forms in this crystal."], "lines": [{"line": "O 1s", "atom": "O6", "which": "the O whose bonds the defect changes most, or one of several such, which is on or near a site of its own, 2.3 Å from the nearest part of the defect", "neighbours_in_r²SCAN": "2 Sn at 1.97 to 1.98 Å and 1 Hg at 2.29 Å", "Bader_charge_in_r²SCAN_e": -1.26, "against": "the line of O in the perfect crystal", "shift_eV": {"r²SCAN": -1.66, "HSE06": -1.66, "PBEsol": -1.53}, "agreement_between_methods": "The three methods agree on the sign. They span 0.13 eV, or 8% of their mean size.", "parts_in_r²SCAN_eV": {"initial_state": -1.59, "screening": -0.07}, "alignment_and_images_included_in_r²SCAN_eV": -0.71, "reference_sites_in_r²SCAN": [{"neighbours": "3 Sn at 2.06 to 2.07 Å", "Bader_charge_e": -1.29}]}, {"line": "Sn 3d", "atom": "Sn8", "which": "of the Sn at and around the defect, the one with the largest initial-state shift, which is on or near a site of its own, 3.2 Å from the nearest part of the defect", "neighbours_in_r²SCAN": "6 O at 1.98 to 2.09 Å", "Bader_charge_in_r²SCAN_e": 2.58, "against": "the line of Sn in the perfect crystal", "shift_eV": {"r²SCAN": -1.06, "HSE06": -1.07, "PBEsol": -0.99}, "agreement_between_methods": "The three methods agree on the sign. They span 0.08 eV, or 8% of their mean size.", "parts_in_r²SCAN_eV": {"initial_state": -1.06, "screening": 0.0}, "alignment_and_images_included_in_r²SCAN_eV": -0.69, "reference_sites_in_r²SCAN": [{"neighbours": "6 O at 2.06 to 2.07 Å", "Bader_charge_e": 2.58}]}], "structure_in_r²SCAN": {"shape": "One Hg lies on a 6-fold site of Sn, with 6 O at 2.22 to 2.29 Å.", "largest_force_eV_per_Å": 0.02, "nearest_and_most_shifted_atoms": {"columns": "atom, x, y and z (Å from the defect's middle), Bader charge (e), and initial-state shift (eV; O 1s and Sn 3d) from its own site in the perfect crystal, or for one of the defect's own atoms from its reference", "rows": ["Hg1 0.000 0.000 0.000 +1.17 –", "O2 -1.568 -1.566 0.000 -1.22 -1.32", "O3 1.574 1.561 0.000 -1.22 -1.32", "O4 -0.989 0.991 1.813 -1.25 -1.58", "O5 -0.991 0.989 -1.813 -1.26 -1.58", "O6 0.995 -0.993 -1.811 -1.26 -1.59", "O7 0.995 -0.992 1.812 -1.26 -1.58", "Sn8 0.003 -0.002 3.212 +2.58 -1.06", "Sn9 0.003 -0.002 -3.212 +2.58 -1.06", "O10 -1.455 3.301 0.000 -1.29 -0.61", "O11 1.460 -3.305 0.000 -1.29 -0.61", "O12 -3.306 1.459 0.000 -1.29 -0.59", "O13 3.312 -1.462 0.000 -1.29 -0.59", "Sn14 -2.375 2.371 -1.614 +2.57 -0.74", "Sn15 -2.375 2.371 1.614 +2.57 -0.74", "Sn16 2.380 -2.374 -1.614 +2.57 -0.74"]}, "primitive_cell_Å": ["0.0000 0.0000 3.2007", "4.7596 0.0000 0.0000", "0.0000 4.7596 0.0000"], "supercell_matrix": [[-2, 2, -1], [2, -1, -2], [-2, -2, 1]], "nearest_image_Å": 12.4}, "run_times": ["r²SCAN relaxation in VASP, with core levels and a triplet's single point (120 atoms): 609 s on 16 vCPUs (Intel Xeon).", "r²SCAN relaxation of the perfect cell in VASP, with core levels (120 atoms): 275 s on 16 vCPUs (AMD EPYC).", "r²SCAN single point in VASP, and its Bader charges in critic2, 2 runs (120 atoms): 169 to 268 s each on 16 vCPUs (AMD EPYC).", "r²SCAN single points without a core hole and with each, in VASP, from a semilocal warm-up, 3 runs (120 atoms): 376 to 554 s each on 16 vCPUs (AMD EPYC).", "HSE06 single point without a core hole, in VASP, from a semilocal warm-up, 2 runs (120 atoms): 599 to 693 s each on 16 vCPUs (AMD EPYC).", "HSE06 single point with a core hole, in VASP, from a semilocal warm-up, 4 runs (120 atoms): 741 to 1,626 s each on 16 vCPUs (AMD EPYC, Intel Xeon).", "PBEsol single points without a core hole and with each, in VASP, from a semilocal warm-up, 3 runs (120 atoms): 220 to 381 s each on 16 vCPUs (AMD EPYC).", "PBEsol single point without a core hole, in VASP, from a semilocal warm-up (120 atoms): 95 s on 16 vCPUs (Intel Xeon)."]}